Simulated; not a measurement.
{"formula": "Ba3Ca", "space_group": "Immm", "property": "Bader charges", "method": {"name": "r²SCAN, with Bader's analysis of the density", "program": "our DFT code", "known_error": "In our tests on over 100 crystals, our DFT code's and VASP's mean charges of an element differed by 0.01 e in the median, and by about 0.3 e at most, in perchlorates, where our DFT code's match a calculation with all the electrons."}, "notes": ["Sites are numbered by element in the order of the structure's list, and are given only where an element's atoms differ by 0.05 e or more.", "A Bader charge is not an oxidation state: in a salt it's usually smaller, and in an alloy it also counts how the atoms share the space.", "Our own script averages the atoms' charges, and gives any maximum of the density on a bond between two like atoms of a non-metal or metalloid to those atoms."], "caution": "Some of these results are doubtful; see the notes after them.", "values": {"mean_charges_e": null}, "structure": {"cell": {"a": 4.91, "b": 6.953, "c": 14.089}, "sites": [["Ba", "2a", 0, 0, 0], ["Ba", "4j", 0.5, 0, 0.2638], ["Ca", "2c", 0.5, 0.5, 0]], "relaxed_in": "r²SCAN", "starting_structure": "a calculated one from the Alexandria database"}, "ground_state": {"method": "r²SCAN", "program": "our DFT code", "energy_above_hull_meV_per_atom": 1, "magnetic_order": "antiferromagnetic", "kind_of_order_is_decided_in_this_method": false}, "notes_on_the_results": {"notes": ["A run for this analysis departs from the ground state's: a moment differs by 0.17 μB. So one of the two isn't converged, or they are in different states. For that reason its figures, which follow, don't count as the crystal's values.", "Bader charges, in e, as each element's mean: Ba +0.34 and Ca −1.03.", "Where an element's atoms differ, their charges by site are: Ba1 +0.49 and Ba2 +0.27.", "The atoms' regions have mean volumes, in Å³, of: Ba 54.9 and Ca 75.9.", "The remaining notes are on the crystal's structure and ground state.", "The magnetic order is undecided, since the lowest states are too close to rank with confidence. Only some starts reach its moments, and DFT often gives such a metal moments that the real one lacks, so this one's may not be real.", "In its magnetic order, a distortion strains the crystal by up to 0.8%, which is averaged out in the structure that is given."]}, "run_times": {"this_property": ["Our DFT code, r²SCAN single point with Bader charges (8 atoms, 200 k-points, spin-polarised): 5.0 min on 16 vCPUs (AMD EPYC)."]}}